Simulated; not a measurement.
{"material": "amorphous Sr₀.₆La₀.₄O₁.₂ on InGaAs₂", "family": "amorphous insulators on silicon, germanium and other cubic channels", "design": {"channel": "InGaAs2", "host": "Sr", "guest": "La", "share": 0.4, "nitrogen": 0}, "what": "one periodic stack of amorphous Sr₀.₆La₀.₄O₁.₂ and InGaAs₂(001), with two interfaces", "formula": "Ga24In24La24Sr36As40O84", "method": "A stack is periodic, with two abrupt interfaces on InGaAs₂(001), and has no native oxide, interlayer, hydrogen or fixed charge. Both of the channel's faces end in Ga and In. The insulator has just enough extra anions to take the electrons of the faces' cut bonds. The channel is an unstrained, ordered cell of eight atoms, and not a random alloy. The insulator was melted and quenched between the faces by the learned potential PET-MAD, with every mass set to 25 u, under restraints that keep the channel whole, its back bonds free of anions, the anions apart and the film unpolarised. Then r²SCAN relaxed it for up to about eight steps at one k-point, with the channel's inner planes held, and lined up the two sides by the potentials at their atoms. The insulator's edges are medians over 6 cells of the glass alone, which PET-MAD quenched and r²SCAN relaxed. They are from PBE0 with 1/ε∞ of exact exchange, in one snapshot of PET-MAD's zero-point and 300 K vibrations. The channel's edges are HSE06's at r²SCAN's lattice, with the valence edge raised as spin–orbit coupling raises r²SCAN's. The code is our DFT code, but for the channel's lattice and spin–orbit shift and the glass's ε∞, which are VASP's.", "check_against_measurements": {"summary": "This method failed its check, against internal photoemission from one group on 12 channels and photoemission from seven groups on silicon. Between channels, a change in the insulator's conduction edge over the channel's valence edge was 0.68 eV off (root mean square), where 0.5 was allowed and predicting no change gives 0.70. A change of insulator was 0.69 eV off for electrons, against 0.64, and 0.87 for holes, against 0.92. Without silica, both were about twice as far off as predicting no change. Against internal photoemission, the conduction edges of insulators other than silica lay 0.5 eV too low on silicon, on average, and 0.5 eV too high on germanium. Barriers for holes were 0.7 eV too high on average, and Al₂O₃'s and HfO₂'s on silicon 0.9 to 2.3 eV too high. Nine of the alloy channels weren't compared, SiGe among them. The channel's gap, which the barrier for electrons subtracts, is unchecked, as are the density, the permittivity and the bonds.", "properties": {}}, "caveats": ["The potential feels no long-range field, and it sets where the ions near the interface end up, and so the interface's dipole. Melting eight pairs again in r²SCAN moved their mean barriers by up to 0.7 eV, and the standard errors leave that out.", "A stack has a gap if r²SCAN gives it over 0.3 eV at its one k-point. The others are averaged in, and the mean is unsound if they are the majority.", "By our own rule, a cell is partly crystallised if its cations' strongest Bragg peak is over half a perfect crystal's. Glassy ones have 0.15 to 0.4 of it, and some lie between.", "The hybrid's gaps of these glasses can miss those of real films by about 2 eV either way. Silica's is 9.9 eV against a measured 8.9 (Afanas'ev and Stesmans, 2000)."], "this_stack": {"electron_barrier_ev": 2.052, "hole_barrier_ev": 1.879, "r2scan_gap_at_one_k_point_ev": 1.603}, "mean_of_all_stacks": {"electron_barrier_ev": 2.131, "hole_barrier_ev": 1.8, "percent_with_a_gap": 100.0}, "partly_crystallised": false, "strongest_bragg_peak_of_the_cations": 0.304, "mean_atom_of_the_channel_faces": {"bonds_to_insulator_anions": 2.0, "bonds_to_insulator_cations": 0.0, "bonds_along_the_face": 0.0, "share_with_under_four_bonds": 0.0}, "largest_force_left_ev_angstrom": 0.084, "quench_ps": 13.8, "structure_from_learned_potential": {"lattice_angstrom": [[11.782, 0.0, 0.0], [0.0, 11.782, 0.0], [0.0, 0.0, 36.741]], "sites_fractional": [["Ga", 0.0025, 0.0133, 0.3957], ["In", 0.2287, 0.2191, 0.3985], ["Ga", 0.9875, 0.495, 0.4003], ["In", 0.2705, 0.7811, 0.4101], ["Ga", 0.4933, 0.9787, 0.3971], ["In", 0.7667, 0.2857, 0.3969], ["Ga", 0.511, 0.5243, 0.4011], ["In", 0.7461, 0.7335, 0.4087], ["As", 0.1126, 0.371, 0.3615], ["As", 0.3889, 0.123, 0.3602], ["As", 0.1206, 0.8739, 0.3632], ["As", 0.3762, 0.6352, 0.3651], ["As", 0.6053, 0.3792, 0.3593], ["As", 0.8778, 0.1326, 0.3595], ["As", 0.6236, 0.8619, 0.3627], ["As", 0.8898, 0.6351, 0.3625], ["Ga", 0.0009, 0.2521, 0.3194], ["In", 0.2488, 0.9978, 0.3205], ["Ga", 0.0045, 0.7527, 0.3212], ["In", 0.2498, 0.501, 0.3223], ["Ga", 0.5004, 0.25, 0.3193], ["In", 0.7463, 0.9969, 0.321], ["Ga", 0.4994, 0.7467, 0.3216], ["In", 0.7528, 0.5052, 0.3219], ["As", 0.1151, 0.125, 0.2806], ["As", 0.385, 0.375, 0.2806], ["As", 0.1151, 0.625, 0.2806], ["As", 0.385, 0.875, 0.2806], ["As", 0.6151, 0.125, 0.2806], ["As", 0.885, 0.375, 0.2806], ["As", 0.6151, 0.625, 0.2806], ["As", 0.885, 0.875, 0.2806], ["Ga", 0.0, 0.0, 0.2405], ["In", 0.25, 0.25, 0.2405], ["Ga", 0.0, 0.5, 0.2405], ["In", 0.25, 0.75, 0.2405], ["Ga", 0.5, 0.0, 0.2405], ["In", 0.75, 0.25, 0.2405], ["Ga", 0.5, 0.5, 0.2405], ["In", 0.75, 0.75, 0.2405], ["As", 0.1151, 0.375, 0.2004], ["As", 0.385, 0.125, 0.2004], ["As", 0.1151, 0.875, 0.2004], ["As", 0.385, 0.625, 0.2004], ["As", 0.6151, 0.375, 0.2004], ["As", 0.885, 0.125, 0.2004], ["As", 0.6151, 0.875, 0.2004], ["As", 0.885, 0.625, 0.2004], ["Ga", 0.0, 0.25, 0.1603], ["In", 0.25, 0.0, 0.1603], ["Ga", 0.0, 0.75, 0.1603], ["In", 0.25, 0.5, 0.1603], ["Ga", 0.5, 0.25, 0.1603], ["In", 0.75, 0.0, 0.1603], ["Ga", 0.5, 0.75, 0.1603], ["In", 0.75, 0.5, 0.1603], ["As", 0.1151, 0.125, 0.1202], ["As", 0.385, 0.375, 0.1202], ["As", 0.1151, 0.625, 0.1202], ["As", 0.385, 0.875, 0.1202], ["As", 0.6151, 0.125, 0.1202], ["As", 0.885, 0.375, 0.1202], ["As", 0.6151, 0.625, 0.1202], ["As", 0.885, 0.875, 0.1202], ["Ga", 0.0023, 0.996, 0.0804], ["In", 0.2514, 0.2487, 0.0797], ["Ga", 0.0055, 0.4972, 0.0786], ["In", 0.2515, 0.7475, 0.0793], ["Ga", 0.4996, 0.0022, 0.0807], ["In", 0.7517, 0.2472, 0.0798], ["Ga", 0.5039, 0.4954, 0.0809], ["In", 0.7576, 0.7413, 0.0791], ["As", 0.1235, 0.3737, 0.0354], ["As", 0.3835, 0.1231, 0.0381], ["As", 0.1098, 0.8664, 0.0386], ["As", 0.3926, 0.6199, 0.0398], ["As", 0.6114, 0.3648, 0.0392], ["As", 0.892, 0.1246, 0.0395], ["As", 0.6232, 0.8808, 0.043], ["As", 0.8903, 0.6108, 0.0346], ["Ga", 0.0163, 0.2321, 0.9966], ["In", 0.2264, 0.0158, 0.002], ["Ga", 0.987, 0.7527, 0.9945], ["In", 0.2914, 0.4684, 0.9979], ["Ga", 0.4839, 0.2544, 0.9955], ["In", 0.7783, 0.976, 0.0022], ["Ga", 0.5285, 0.7418, 0.0057], ["In", 0.7305, 0.5001, 0.9979], ["O", 0.587, 0.8728, 0.8873], ["La", 0.2608, 0.8733, 0.8476], ["La", 0.7436, 0.4865, 0.8835], ["O", 0.4721, 0.7784, 0.9603], ["La", 0.7637, 0.2159, 0.6818], ["Sr", 0.7092, 0.8023, 0.9376], ["La", 0.4446, 0.8338, 0.7607], ["O", 0.1638, 0.1747, 0.5694], ["O", 0.9382, 0.503, 0.8861], ["O", 0.9557, 0.5984, 0.5263], ["O", 0.1132, 0.1288, 0.9762], ["O", 0.7261, 0.4529, 0.8164], ["Sr", 0.016, 0.2941, 0.4583], ["O", 0.4683, 0.1714, 0.4941], ["O", 0.8742, 0.4044, 0.4209], ["O", 0.7075, 0.255, 0.4498], ["La", 0.4669, 0.972, 0.4863], ["O", 0.9282, 0.3778, 0.5694], ["Sr", 0.746, 0.2163, 0.9511], ["O", 0.1663, 0.2001, 0.7375], ["Sr", 0.9107, 0.7918, 0.8012], ["Sr", 0.9439, 0.4665, 0.809], ["La", 0.0981, 0.4747, 0.5485], ["Sr", 0.261, 0.4951, 0.4631], ["O", 0.1555, 0.4451, 0.6106], ["O", 0.9353, 0.3054, 0.9612], ["La", 0.0938, 0.9913, 0.4766], ["La", 0.0113, 0.0448, 0.8364], ["La", 0.2894, 0.4649, 0.8851], ["Sr", 0.0365, 0.0657, 0.6608], ["Sr", 0.2847, 0.6198, 0.6205], ["O", 0.647, 0.6539, 0.9873], ["O", 0.0547, 0.1071, 0.8935], ["O", 0.0626, 0.8683, 0.8663], ["O", 0.5746, 0.053, 0.4327], ["O", 0.3782, 0.3113, 0.5666], ["La", 0.6578, 0.9433, 0.8312], ["Sr", 0.2705, 0.7479, 0.9475], ["O", 0.4655, 0.6121, 0.775], ["O", 0.8862, 0.857, 0.9757], ["O", 0.593, 0.5593, 0.6858], ["O", 0.8237, 0.0315, 0.6729], ["La", 0.5278, 0.7088, 0.8611], ["Sr", 0.0461, 0.7147, 0.7084], ["O", 0.7117, 0.0086, 0.9523], ["O", 0.5551, 0.2149, 0.692], ["O", 0.4749, 0.4524, 0.4442], ["O", 0.3518, 0.0176, 0.8824], ["O", 0.4799, 0.5517, 0.6094], ["Sr", 0.4046, 0.5631, 0.7104], ["O", 0.9497, 0.1228, 0.4932], ["O", 0.1402, 0.3482, 0.5047], ["Sr", 0.1408, 0.9568, 0.5711], ["Sr", 0.4635, 0.4914, 0.5471], ["La", 0.1225, 0.4146, 0.7052], ["O", 0.4519, 0.8887, 0.8195], ["Sr", 0.7126, 0.4901, 0.4637], ["Sr", 0.2937, 0.9011, 0.6578], ["O", 0.9697, 0.0168, 0.5999], ["Sr", 0.7991, 0.541, 0.5652], ["Sr", 0.9557, 0.3954, 0.6335], ["La", 0.1957, 0.2803, 0.7953], ["O", 0.2568, 0.1151, 0.6538], ["La", 0.5736, 0.1234, 0.7506], ["O", 0.2625, 0.5452, 0.9479], ["Sr", 0.2349, 0.1647, 0.9168], ["O", 0.8207, 0.0341, 0.8384], ["O", 0.0573, 0.7084, 0.9516], ["O", 0.6526, 0.55, 0.5224], ["O", 0.7409, 0.2844, 0.8871], ["La", 0.4987, 0.25, 0.4412], ["O", 0.7958, 0.7097, 0.4623], ["O", 0.3966, 0.2529, 0.7746], ["O", 0.9945, 0.5397, 0.679], ["O", 0.2041, 0.5926, 0.7239], ["Sr", 0.1739, 0.9736, 0.7507], ["O", 0.6943, 0.7441, 0.8231], ["O", 0.4797, 0.7971, 0.5153], ["Sr", 0.7903, 0.8883, 0.7195], ["O", 0.2065, 0.0703, 0.8127], ["O", 0.7523, 0.7632, 0.6668], ["O", 0.0998, 0.1164, 0.4209], ["O", 0.0922, 0.4238, 0.7663], ["O", 0.6407, 0.5954, 0.4136], ["O", 0.6735, 0.9535, 0.5002], ["O", 0.9693, 0.259, 0.6847], ["La", 0.3434, 0.1921, 0.7059], ["O", 0.653, 0.6457, 0.9024], ["La", 0.2616, 0.2777, 0.6134], ["O", 0.2536, 0.8076, 0.7838], ["O", 0.3694, 0.2718, 0.8677], ["O", 0.9834, 0.2533, 0.8174], ["Sr", 0.0573, 0.6729, 0.8805], ["O", 0.2514, 0.9533, 0.9502], ["O", 0.9719, 0.966, 0.7692], ["O", 0.4047, 0.7302, 0.6695], ["O", 0.7543, 0.387, 0.6486], ["O", 0.7553, 0.201, 0.7473], ["O", 0.2909, 0.2768, 0.4475], ["O", 0.3851, 0.9082, 0.4261], ["La", 0.9968, 0.698, 0.4768], ["Sr", 0.0388, 0.9529, 0.9334], ["Sr", 0.5335, 0.2993, 0.9045], ["O", 0.3219, 0.3781, 0.6793], ["O", 0.587, 0.1331, 0.8153], ["Sr", 0.4756, 0.4178, 0.8108], ["O", 0.1176, 0.895, 0.6894], ["O", 0.6835, 0.4302, 0.9478], ["O", 0.2757, 0.5607, 0.5285], ["O", 0.8519, 0.6922, 0.7463], ["Sr", 0.8189, 0.8924, 0.6193], ["O", 0.625, 0.9304, 0.759], ["Sr", 0.9615, 0.18, 0.5572], ["La", 0.5779, 0.6998, 0.6395], ["O", 0.5325, 0.1753, 0.956], ["O", 0.9327, 0.9445, 0.4353], ["O", 0.2515, 0.8067, 0.5967], ["Sr", 0.679, 0.6119, 0.7763], ["Sr", 0.0468, 0.4837, 0.9501], ["Sr", 0.795, 0.5753, 0.6906], ["O", 0.7116, 0.7439, 0.5827], ["Sr", 0.4818, 0.9782, 0.9346], ["La", 0.2133, 0.6078, 0.7868], ["La", 0.3971, 0.1146, 0.8311], ["Sr", 0.9575, 0.1723, 0.7502], ["Sr", 0.5473, 0.3953, 0.6503], ["O", 0.2745, 0.4542, 0.8208], ["O", 0.0629, 0.5246, 0.4426], ["O", 0.4922, 0.4922, 0.8784], ["Sr", 0.9699, 0.287, 0.8916], ["O", 0.2841, 0.6974, 0.8777], ["O", 0.0657, 0.848, 0.5149], ["O", 0.0428, 0.6428, 0.8158], ["Sr", 0.5152, 0.5583, 0.9455], ["O", 0.411, 0.3701, 0.9702], ["O", 0.1508, 0.3589, 0.9086], ["O", 0.3869, 0.0009, 0.7318], ["La", 0.2871, 0.2156, 0.5182], ["Sr", 0.2783, 0.7634, 0.5244], ["La", 0.6653, 0.7582, 0.5211], ["O", 0.2064, 0.7306, 0.4589], ["Sr", 0.7612, 0.2337, 0.8222], ["La", 0.7717, 0.0548, 0.4626], ["O", 0.2682, 0.0092, 0.509]]}, "structure_after_r2scan": {"lattice_angstrom": [[11.782, 0.0, 0.0], [0.0, 11.782, 0.0], [0.0, 0.0, 36.741]], "sites_fractional": [["Ga", 0.9964, 0.0117, 0.3953], ["In", 0.2276, 0.2116, 0.3996], ["Ga", 0.9906, 0.4967, 0.4002], ["In", 0.2627, 0.789, 0.4091], ["Ga", 0.4933, 0.9805, 0.3964], ["In", 0.7666, 0.2895, 0.3978], ["Ga", 0.5097, 0.5224, 0.402], ["In", 0.7446, 0.7312, 0.4087], ["As", 0.1144, 0.3682, 0.3623], ["As", 0.3884, 0.1236, 0.3594], ["As", 0.1154, 0.8762, 0.3611], ["As", 0.3741, 0.6372, 0.3663], ["As", 0.6047, 0.3799, 0.3593], ["As", 0.876, 0.1364, 0.3592], ["As", 0.6226, 0.8606, 0.3627], ["As", 0.889, 0.6352, 0.362], ["Ga", 0.0012, 0.252, 0.3198], ["In", 0.2488, 0.9983, 0.3204], ["Ga", 0.0029, 0.7521, 0.3207], ["In", 0.2501, 0.501, 0.3234], ["Ga", 0.5004, 0.2501, 0.3195], ["In", 0.7459, 0.9967, 0.3217], ["Ga", 0.4983, 0.7464, 0.3221], ["In", 0.7526, 0.5052, 0.3223], ["As", 0.1151, 0.125, 0.2806], ["As", 0.385, 0.375, 0.2806], ["As", 0.1151, 0.625, 0.2806], ["As", 0.385, 0.875, 0.2806], ["As", 0.6151, 0.125, 0.2806], ["As", 0.885, 0.375, 0.2806], ["As", 0.6151, 0.625, 0.2806], ["As", 0.885, 0.875, 0.2806], ["Ga", 0.0, 0.0, 0.2405], ["In", 0.25, 0.25, 0.2405], ["Ga", 0.0, 0.5, 0.2405], ["In", 0.25, 0.75, 0.2405], ["Ga", 0.5, 0.0, 0.2405], ["In", 0.75, 0.25, 0.2405], ["Ga", 0.5, 0.5, 0.2405], ["In", 0.75, 0.75, 0.2405], ["As", 0.1151, 0.375, 0.2004], ["As", 0.385, 0.125, 0.2004], ["As", 0.1151, 0.875, 0.2004], ["As", 0.385, 0.625, 0.2004], ["As", 0.6151, 0.375, 0.2004], ["As", 0.885, 0.125, 0.2004], ["As", 0.6151, 0.875, 0.2004], ["As", 0.885, 0.625, 0.2004], ["Ga", 0.0, 0.25, 0.1603], ["In", 0.25, 0.0, 0.1603], ["Ga", 0.0, 0.75, 0.1603], ["In", 0.25, 0.5, 0.1603], ["Ga", 0.5, 0.25, 0.1603], ["In", 0.75, 0.0, 0.1603], ["Ga", 0.5, 0.75, 0.1603], ["In", 0.75, 0.5, 0.1603], ["As", 0.1151, 0.125, 0.1202], ["As", 0.385, 0.375, 0.1202], ["As", 0.1151, 0.625, 0.1202], ["As", 0.385, 0.875, 0.1202], ["As", 0.6151, 0.125, 0.1202], ["As", 0.885, 0.375, 0.1202], ["As", 0.6151, 0.625, 0.1202], ["As", 0.885, 0.875, 0.1202], ["Ga", 0.0012, 0.9975, 0.0806], ["In", 0.2512, 0.2495, 0.0795], ["Ga", 0.0039, 0.4987, 0.0786], ["In", 0.2499, 0.7492, 0.0795], ["Ga", 0.4987, 0.0034, 0.0807], ["In", 0.7496, 0.2497, 0.0799], ["Ga", 0.5031, 0.496, 0.0806], ["In", 0.7552, 0.7437, 0.0787], ["As", 0.1219, 0.3777, 0.0369], ["As", 0.3839, 0.124, 0.0381], ["As", 0.1078, 0.8688, 0.0393], ["As", 0.3913, 0.6229, 0.0409], ["As", 0.6096, 0.366, 0.0389], ["As", 0.8927, 0.1289, 0.0409], ["As", 0.6225, 0.8852, 0.043], ["As", 0.8873, 0.6131, 0.0353], ["Ga", 0.012, 0.241, 0.9977], ["In", 0.2207, 0.0224, 0.0028], ["Ga", 0.9825, 0.7576, 0.9955], ["In", 0.2873, 0.4745, 0.9989], ["Ga", 0.4807, 0.2578, 0.9949], ["In", 0.778, 0.9844, 0.0027], ["Ga", 0.5239, 0.7465, 0.0064], ["In", 0.7261, 0.5053, 0.9976], ["O", 0.5775, 0.8846, 0.8884], ["La", 0.2499, 0.8798, 0.8474], ["La", 0.7324, 0.4961, 0.8834], ["O", 0.4653, 0.7869, 0.9618], ["La", 0.7501, 0.2265, 0.6813], ["Sr", 0.6983, 0.8124, 0.939], ["La", 0.4337, 0.846, 0.7612], ["O", 0.1534, 0.1783, 0.5699], ["O", 0.9269, 0.5157, 0.8862], ["O", 0.9396, 0.5843, 0.5245], ["O", 0.1098, 0.1379, 0.9778], ["O", 0.7141, 0.4653, 0.8166], ["Sr", 0.9986, 0.2752, 0.4582], ["O", 0.4646, 0.1635, 0.4961], ["O", 0.8768, 0.4079, 0.4211], ["O", 0.7154, 0.2526, 0.4507], ["La", 0.4618, 0.9658, 0.4861], ["O", 0.9184, 0.3723, 0.5693], ["Sr", 0.7423, 0.2265, 0.9506], ["O", 0.1507, 0.2179, 0.7376], ["Sr", 0.8964, 0.8101, 0.7996], ["Sr", 0.931, 0.4843, 0.8088], ["La", 0.0866, 0.4651, 0.5464], ["Sr", 0.254, 0.4734, 0.462], ["O", 0.1422, 0.4505, 0.6096], ["O", 0.93, 0.317, 0.9634], ["La", 0.0968, 0.9725, 0.4753], ["La", 0.0043, 0.0588, 0.8394], ["La", 0.2828, 0.4744, 0.8847], ["Sr", 0.0235, 0.0727, 0.6607], ["Sr", 0.2661, 0.6248, 0.6245], ["O", 0.641, 0.6579, 0.988], ["O", 0.039, 0.1219, 0.8962], ["O", 0.0513, 0.8834, 0.8694], ["O", 0.5732, 0.053, 0.4324], ["O", 0.3623, 0.3192, 0.564], ["La", 0.6446, 0.9574, 0.8308], ["Sr", 0.2621, 0.7556, 0.9472], ["O", 0.4532, 0.6253, 0.7752], ["O", 0.8811, 0.8608, 0.9775], ["O", 0.5806, 0.5676, 0.6854], ["O", 0.8099, 0.0423, 0.6727], ["La", 0.5222, 0.7203, 0.8615], ["Sr", 0.0328, 0.7296, 0.7084], ["O", 0.7219, 0.021, 0.9521], ["O", 0.5416, 0.2267, 0.6929], ["O", 0.4695, 0.4486, 0.4439], ["O", 0.3362, 0.0277, 0.882], ["O", 0.46, 0.5574, 0.61], ["Sr", 0.394, 0.577, 0.711], ["O", 0.9404, 0.1114, 0.493], ["O", 0.1292, 0.3391, 0.5011], ["Sr", 0.1265, 0.9565, 0.5714], ["Sr", 0.4467, 0.5012, 0.5468], ["La", 0.1097, 0.4283, 0.7054], ["O", 0.4405, 0.9, 0.8205], ["Sr", 0.7151, 0.4922, 0.4656], ["Sr", 0.2871, 0.9119, 0.6561], ["O", 0.9568, 0.0195, 0.6005], ["Sr", 0.7865, 0.5329, 0.5667], ["Sr", 0.9448, 0.4014, 0.6333], ["La", 0.1794, 0.2956, 0.7952], ["O", 0.2456, 0.1276, 0.6544], ["La", 0.5606, 0.1365, 0.7514], ["O", 0.2594, 0.5531, 0.9497], ["Sr", 0.2241, 0.1771, 0.9174], ["O", 0.8163, 0.0389, 0.8286], ["O", 0.0517, 0.7137, 0.9528], ["O", 0.6413, 0.5469, 0.5233], ["O", 0.7364, 0.2922, 0.8862], ["La", 0.5021, 0.2461, 0.4442], ["O", 0.7893, 0.7087, 0.4628], ["O", 0.3829, 0.2659, 0.7747], ["O", 0.9838, 0.552, 0.6777], ["O", 0.1925, 0.6071, 0.7226], ["Sr", 0.1646, 0.9831, 0.7494], ["O", 0.6804, 0.7572, 0.8231], ["O", 0.4678, 0.7925, 0.516], ["Sr", 0.7769, 0.9002, 0.7195], ["O", 0.1885, 0.0806, 0.8119], ["O", 0.7382, 0.7734, 0.6669], ["O", 0.0957, 0.1116, 0.4208], ["O", 0.0808, 0.4442, 0.7671], ["O", 0.6376, 0.5952, 0.4151], ["O", 0.6626, 0.9453, 0.5002], ["O", 0.9531, 0.2673, 0.6846], ["La", 0.3291, 0.2061, 0.7064], ["O", 0.6449, 0.6561, 0.9038], ["La", 0.2507, 0.2856, 0.6128], ["O", 0.2415, 0.8202, 0.7839], ["O", 0.355, 0.2816, 0.8677], ["O", 0.9745, 0.2659, 0.8191], ["Sr", 0.0451, 0.6855, 0.8806], ["O", 0.2453, 0.9619, 0.9512], ["O", 0.9597, 0.9637, 0.76], ["O", 0.396, 0.7423, 0.6699], ["O", 0.7413, 0.3987, 0.6465], ["O", 0.7427, 0.2134, 0.7466], ["O", 0.2951, 0.2653, 0.4479], ["O", 0.3844, 0.9089, 0.4244], ["La", 0.9865, 0.696, 0.478], ["Sr", 0.0285, 0.9637, 0.9347], ["Sr", 0.5279, 0.2991, 0.9013], ["O", 0.3075, 0.3917, 0.6796], ["O", 0.574, 0.1501, 0.8179], ["Sr", 0.4643, 0.4276, 0.81], ["O", 0.1126, 0.9038, 0.6874], ["O", 0.6759, 0.436, 0.9478], ["O", 0.2566, 0.5614, 0.5231], ["O", 0.837, 0.7006, 0.7461], ["Sr", 0.8032, 0.899, 0.6189], ["O", 0.6135, 0.9443, 0.7607], ["Sr", 0.9502, 0.1757, 0.5566], ["La", 0.5642, 0.7042, 0.639], ["O", 0.5276, 0.181, 0.9548], ["O", 0.9206, 0.9404, 0.4326], ["O", 0.2405, 0.8084, 0.5969], ["Sr", 0.6657, 0.6242, 0.776], ["Sr", 0.0428, 0.4944, 0.9509], ["Sr", 0.7838, 0.5865, 0.6895], ["O", 0.6984, 0.7424, 0.5833], ["Sr", 0.4652, 0.9859, 0.9341], ["La", 0.1994, 0.6199, 0.7859], ["La", 0.3805, 0.1253, 0.8301], ["Sr", 0.9426, 0.1714, 0.7493], ["Sr", 0.5329, 0.4045, 0.6505], ["O", 0.2648, 0.4684, 0.8208], ["O", 0.0691, 0.543, 0.44], ["O", 0.4868, 0.496, 0.8792], ["Sr", 0.9603, 0.3038, 0.8914], ["O", 0.2704, 0.7056, 0.879], ["O", 0.0527, 0.8442, 0.518], ["O", 0.0299, 0.6604, 0.816], ["Sr", 0.5076, 0.5622, 0.9457], ["O", 0.4038, 0.3735, 0.972], ["O", 0.1421, 0.3717, 0.9091], ["O", 0.3778, 0.0171, 0.7335], ["La", 0.2789, 0.2086, 0.5185], ["Sr", 0.2657, 0.7648, 0.5261], ["La", 0.6542, 0.7535, 0.522], ["O", 0.1792, 0.7848, 0.4576], ["Sr", 0.7536, 0.2456, 0.8204], ["La", 0.7706, 0.0468, 0.4633], ["O", 0.2607, 0.0027, 0.5108]]}, "definitions": "The barrier for holes is the channel's valence edge less the insulator's, and that for electrons is the insulator's conduction edge less the channel's. By our own rule, the glass's valence edge passes over one filled level for every 20 anions, which in oxides usually puts it 0.2 to 0.7 eV under the highest, and with nitrogen can put it further. Its conduction edge passes over up to as many empty levels that are spread over fewer than ten atoms.", "run_times": ["r²SCAN and HSE06 on the channel's crystal in our DFT code (8 atoms): 279 s on 16 vCPUs (AMD EPYC).", "melt, quench and vibrations of the glass with PET-MAD, 6 runs (99 atoms): 1,492 to 2,119 s each on 4 vCPUs (AMD EPYC).", "r²SCAN relaxation of the glass in our DFT code, 6 runs (99 atoms): 334 to 785 s each on 16 vCPUs (AMD EPYC, Intel Xeon).", "levels of the glass in our DFT code, once with HSE06 and twice with dielectric-dependent PBE0, 6 runs (99 atoms): 349 to 978 s each on 16 vCPUs (AMD EPYC, Intel Xeon).", "melt and quench of the insulator on the channel with PET-MAD, 10 runs (232 atoms): 476 to 1,099 s each on 16 vCPUs (AMD EPYC, Intel Xeon).", "r²SCAN relaxation of the stack in our DFT code, 10 runs (232 atoms): 401 to 931 s each on 16 vCPUs (AMD EPYC, Intel Xeon)."]}